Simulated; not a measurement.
{"formula": "V6MnSi", "space_group": "Pm-3", "property": "electric field gradients and quadrupole couplings", "method": {"name": "r²SCAN", "program": "dft", "known_error": "In our tests on 74 crystals, none a known magnet or with a U, 83 quadrupole couplings lay typically 10% from the measured ones, but small ones can be far off, and in four salts with nearly degenerate d orbitals Fe's Mössbauer splittings were mostly 1.6 to 3 times too large."}, "notes": ["The gradients are for atoms at rest. Vzz is the tensor's principal value of largest size. A coupling is the size of eQVzz/h, for the isotope's tabulated quadrupole moment Q (Stone, IAEA, INDC(NDS)-0833, 2021).", "The gradients are those of the magnetic state, whose order, uneven filling of the orbitals or slight distortion can give a site a gradient or an asymmetry that the structure's symmetry forbids. Where it makes a site's atoms differ, the largest is given. An NQR line leaves out the hyperfine field of that order, which would split it.", "The remaining notes are on the crystal's structure and ground state.", "r²SCAN can give a metal moments that are too large, or that the real one lacks, and can choose the wrong order."], "caution": "Some of these results are doubtful; see the notes after them.", "structure": {"cell": {"a": 4.681}, "sites": [["V", "6f", 0.247, 0, 0.5], ["Mn", "1a", 0, 0, 0], ["Si", "1b", 0.5, 0.5, 0.5]], "relaxed_in": "r²SCAN", "starting_structure": "a calculated one from the Alexandria database"}, "values": {"sites": {"V": {"Vzz_1e21_V_per_m2": -3.59, "asymmetry": 0.96, "Vzz_axis": "along ⟨100⟩", "isotope": "51V", "quadrupole_coupling_size_MHz": 4.51, "highest_NQR_line_MHz": 0.871}, "Mn": {"Vzz_1e21_V_per_m2": 0.0}, "Si": {"Vzz_1e21_V_per_m2": 0.0}}}, "ground_state": {"method": "r²SCAN", "program": "dft", "energy_above_hull_meV_per_atom": 30, "magnetic_order": "ferrimagnetic"}, "notes_on_the_results": {"notes": ["By Löwdin's projections, V's d orbitals hold 4.07 electrons, and dxy + dx²−y² − (dxz + dyz)/2 − dz² is +0.09, with z along the axis of Vzz. These counts move charge from anions to cations, so they compare only between sites with like neighbours, and to about 0.03 electron. A positive imbalance makes Vzz more positive, but uneven p orbitals, which aren't counted, often outweigh it.", "Where the asymmetry is near 1, Vzz's sign and axis say little."]}, "run_times": {"this_property": ["r²SCAN single point with electric field gradients, 2 runs (8 atoms, spin-polarised): 22 s (2,000 k-points) and 36 s (4,000 k-points) on 16 vCPUs (AMD EPYC).", "r²SCAN single point (8 atoms, 864 k-points, spin-polarised): 49 s on 4 vCPUs (AMD EPYC).", "Together these used 19 vCPU-minutes."]}}